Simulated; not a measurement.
{"material": "amorphous Ge₂₂As₁₉Se₃₁Te₂₈", "family": "infrared chalcogenide glasses", "design": {"base": "Ge", "second": "Te", "second_percent": 28, "third": "Se", "third_percent": 31, "fourth": "As", "fourth_percent": 19}, "nominal_atomic_percent": {"As": 19.0, "Ge": 22.0, "Se": 31.0, "Te": 28.0}, "method": "One cell of this glass, which learned potentials quenched from the melt and DFT then relaxed. One cell's values scatter about the glass's. The melts were cooled under a load, which was chosen to bring six trial glasses near their measured densities. So fast a quench leaves more disorder than a real glass has, and the composition may really crystallise or unmix. VASP then calculated the cells in r²SCAN+rVV10 at one k-point, without spin. A learned potential proposes how the ions follow a strain or a field, and directions in which it slides are pinned. That can leave one cell's modulus a fifth too high. The moduli are Voigt's averages, an upper bound. Neighbours are counted within 0.4 Å of the sum of their covalent radii but not across four-membered rings, and their means are over the atoms. The mean bond length averages each kind of bond's median. The formation energy is from the elements' crystals and molecules, with no correction. The electrons' responses are plain r²SCAN's. The spectrum is of independent electrons on a finer mesh, with the empty bands raised by HSE06's shift. Tauc's line is fitted where α is 100,000 to 400,000 per cm. The index is at 1550 nm, from that spectrum alone. The index leaves out the defects' absorption, below the Tauc gap or under 0.25 eV in r²SCAN. A nearly gapless cell's index can be a fifth from the others'.", "check_against_measurements": {"summary": "Against measurements on chalcogenide films and glasses, this method's mean error, and its root-mean-square error in a change, were: density 3% low and 4% (32 cases, and 1 with no value); Young's modulus 14% low and 20% (32 cases); index 7% high and 11% (18 cases); dielectric constant κ 4% high and 24% (8 cases, and 2 with no value); Tauc gap 22% low and 29% (27 cases). Over amorphous materials of all sorts, they were 1% high and 2% for 50 bond lengths, and 1% high and 13% for 53 coordination numbers. Between like materials the Tauc gap did no better than predicting no change. There were too few cases to judge dielectric constant κ. No formation energy or thermal conductivity was compared.", "properties": {"density": {"bar": "met", "least_change_taken_as_resolved": "10%"}, "Young's modulus": {"bar": "missed, with an error in a change of 20%, against a bar of 13% and 44% for predicting no change", "least_change_taken_as_resolved": "22%"}, "refractive index": {"bar": "missed, with an error in a change of 11%, against a bar of 3.5% and 22% for predicting no change", "least_change_taken_as_resolved": "13%"}, "mean bond length": {"bar": "missed, with an error in a change of 2.7% among films, against a bar of 2% and 22% for predicting no change", "least_change_taken_as_resolved": "4%"}, "mean coordination number": {"bar": "missed, with an error in a change of 13% (15% among films), against a bar of 10% and 69% for predicting no change", "least_change_taken_as_resolved": "17%"}}, "failed": {"Tauc gap, between like materials": "an error in a change of 29%, against a bar of 9% and 24% for predicting no change"}}, "atoms_in_the_cell": {"As": 20, "Ge": 23, "Se": 32, "Te": 29}, "density_g_per_cm3": 4.925, "youngs_modulus_gpa": 22.601, "mean_coordination": 2.654, "mean_bond_length_angstrom": 2.521, "formation_energy_ev_per_atom": -0.036, "bulk_modulus_gpa": 16.034, "shear_modulus_gpa": 8.933, "failures": [], "structure_from_the_learned_potential": {"cubic_cell_side_angstrom": 14.608, "positions_angstrom": {"As": [[13.626, 13.418, 6.254], [9.218, 2.438, 4.748], [13.387, 0.486, 0.375], [13.254, 12.206, 14.142], [10.937, 14.58, 3.394], [0.054, 10.212, 9.348], [4.828, 10.324, 12.741], [11.247, 1.268, 1.296], [1.884, 5.453, 7.063], [1.247, 3.936, 1.591], [2.799, 4.392, 12.436], [5.312, 13.415, 0.282], [14.218, 12.396, 3.191], [3.724, 6.717, 9.911], [2.804, 2.153, 8.971], [13.056, 14.201, 8.597], [6.273, 3.249, 8.535], [3.146, 8.685, 8.531], [7.14, 5.071, 11.343], [2.381, 10.394, 10.151]], "Ge": [[14.461, 2.643, 14.589], [0.083, 0.123, 2.387], [12.308, 2.87, 11.809], [5.252, 7.464, 1.702], [12.594, 0.794, 5.04], [4.756, 11.176, 4.641], [7.081, 8.948, 2.548], [2.331, 12.947, 7.378], [13.693, 12.348, 10.201], [3.053, 2.239, 2.091], [10.047, 10.828, 8.886], [2.568, 9.327, 3.65], [10.311, 9.367, 5.797], [5.781, 0.161, 3.722], [9.492, 7.492, 10.926], [8.016, 7.947, 13.672], [0.082, 6.767, 3.823], [9.75, 13.29, 5.835], [11.557, 6.555, 3.05], [9.564, 0.473, 12.938], [8.862, 3.352, 11.123], [12.127, 7.9, 8.121], [7.76, 5.63, 3.678]], "Se": [[5.487, 5.394, 2.913], [2.771, 11.69, 3.463], [11.783, 7.789, 10.454], [12.021, 10.274, 7.363], [0.338, 9.077, 4.364], [9.959, 14.039, 0.407], [14.325, 2.615, 10.561], [0.963, 10.96, 7.234], [10.134, 7.254, 6.92], [11.81, 12.407, 2.916], [8.869, 2.671, 13.398], [9.649, 6.325, 13.009], [2.677, 9.232, 12.223], [4.789, 1.535, 7.743], [0.333, 11.476, 1.065], [3.615, 12.027, 13.904], [4.369, 8.863, 5.112], [3.019, 8.299, 1.546], [7.956, 4.285, 5.646], [2.272, 0.105, 1.358], [12.799, 4.129, 13.768], [2.2, 5.409, 14.563], [5.367, 3.566, 10.72], [8.88, 9.016, 0.988], [14.317, 2.007, 3.85], [4.211, 5.536, 7.778], [11.669, 0.584, 11.825], [8.316, 9.397, 11.775], [10.982, 4.212, 10.414], [7.799, 7.853, 4.556], [1.203, 14.359, 5.844], [14.226, 7.006, 7.878]], "Te": [[7.64, 0.53, 5.827], [2.362, 5.658, 4.413], [1.399, 2.06, 12.428], [7.232, 1.751, 2.003], [7.421, 12.124, 13.868], [2.28, 14.213, 9.655], [6.679, 11.492, 2.866], [4.911, 0.803, 13.184], [11.45, 11.56, 11.361], [11.183, 2.361, 6.55], [3.993, 2.074, 4.492], [5.191, 2.822, 0.468], [1.385, 5.737, 10.631], [5.63, 6.897, 13.817], [7.873, 13.627, 11.575], [11.327, 9.162, 3.418], [5.356, 11.586, 10.416], [5.708, 9.274, 9.028], [1.153, 2.903, 7.087], [8.072, 6.207, 9.121], [0.421, 13.047, 12.326], [8.326, 11.001, 6.367], [12.789, 5.597, 5.121], [9.653, 5.095, 1.97], [4.886, 12.717, 6.729], [12.73, 9.825, 13.077], [8.271, 1.625, 9.278], [10.459, 13.52, 8.544], [13.596, 6.729, 1.399]]}}, "structure_relaxed_by_dft": {"cubic_cell_side_angstrom": 14.687, "positions_angstrom": {"As": [[13.559, 13.531, 6.339], [9.202, 2.436, 4.673], [13.406, 0.431, 0.299], [13.471, 12.182, 14.133], [10.963, 14.525, 3.401], [14.585, 10.384, 9.441], [4.769, 10.348, 12.808], [11.313, 1.218, 1.348], [1.864, 5.495, 7.069], [1.22, 3.879, 1.654], [2.639, 4.519, 12.444], [5.281, 13.465, 0.283], [14.337, 12.445, 3.171], [3.462, 6.903, 10.117], [2.809, 2.164, 8.988], [13.02, 14.475, 8.625], [6.314, 3.284, 8.607], [2.899, 8.786, 8.604], [7.243, 5.228, 11.371], [2.246, 10.542, 10.238]], "Ge": [[14.479, 2.622, 0.004], [0.035, 0.069, 2.317], [12.313, 2.876, 11.891], [5.434, 7.539, 1.69], [12.581, 0.769, 5.027], [4.862, 11.265, 4.786], [7.236, 9.007, 2.613], [2.218, 13.005, 7.299], [13.751, 12.625, 10.229], [3.036, 2.156, 2.135], [10.046, 10.919, 8.91], [2.734, 9.377, 3.656], [10.013, 9.261, 5.691], [5.844, 0.077, 3.732], [9.631, 7.603, 10.927], [8.168, 8.035, 13.735], [0.284, 6.74, 3.844], [9.581, 13.176, 5.918], [11.832, 6.491, 3.101], [9.562, 0.481, 13.038], [8.919, 3.442, 11.201], [12.211, 8.143, 8.018], [7.93, 5.626, 3.63]], "Se": [[5.688, 5.407, 2.79], [2.935, 11.753, 3.465], [11.893, 7.925, 10.379], [11.913, 10.431, 7.279], [0.492, 9.088, 4.288], [9.991, 14.09, 0.411], [14.354, 2.537, 10.651], [0.871, 11.006, 7.303], [10.447, 7.072, 6.871], [11.907, 12.379, 2.899], [8.955, 2.724, 13.476], [9.799, 6.422, 13.025], [2.584, 9.306, 12.287], [4.879, 1.446, 7.973], [0.384, 11.417, 1.103], [3.577, 12.075, 13.973], [4.49, 8.935, 5.193], [3.185, 8.303, 1.568], [7.924, 4.251, 5.582], [2.248, 0.049, 1.313], [12.838, 4.124, 13.861], [2.326, 5.301, 0.053], [5.429, 3.775, 10.778], [9.047, 8.998, 1.047], [14.248, 1.98, 3.73], [4.081, 5.645, 8.032], [11.685, 0.583, 11.918], [8.385, 9.46, 11.807], [11.062, 4.246, 10.442], [7.902, 7.803, 4.601], [1.055, 14.433, 5.795], [14.43, 7.524, 7.897]], "Te": [[7.677, 0.574, 5.825], [2.587, 5.697, 4.483], [1.347, 2.112, 12.509], [7.252, 1.657, 1.956], [7.406, 12.157, 13.988], [2.149, 14.349, 9.566], [6.922, 11.547, 3.145], [4.979, 0.772, 13.25], [11.552, 11.747, 11.464], [11.18, 2.44, 6.453], [4.009, 1.926, 4.522], [5.201, 2.761, 0.494], [1.104, 5.883, 10.817], [5.811, 6.931, 13.888], [7.899, 13.622, 11.698], [11.604, 9.02, 3.466], [5.321, 11.542, 10.48], [5.543, 9.217, 9.057], [1.259, 2.896, 7.014], [8.258, 6.275, 9.12], [0.474, 13.303, 12.366], [7.902, 11.554, 7.177], [13.126, 5.472, 5.147], [9.89, 4.996, 2.035], [4.824, 12.779, 6.908], [13.06, 9.917, 12.864], [8.296, 1.68, 9.381], [10.477, 13.652, 8.526], [13.868, 6.546, 1.425]]}}, "run_times": ["melt and quench on a learned NEP in LAMMPS, and an anneal on PET-MAD-S 1.6, 6 runs (96 to 104 atoms): 767 to 1,018 s each on 4 vCPUs (AMD EPYC).", "r²SCAN+rVV10 relaxation in VASP, 6 runs (96 to 104 atoms): 471 to 1,469 s each on 16 vCPUs (AMD EPYC, Intel Xeon).", "r²SCAN response to a field in VASP, 4 runs (96 to 104 atoms): 1,263 to 3,302 s each on 16 vCPUs (AMD EPYC, Intel Xeon).", "r²SCAN+rVV10 force constants in VASP, 4 runs (96 to 104 atoms): 574 to 820 s each on 16 vCPUs (AMD EPYC, Intel Xeon).", "r²SCAN+rVV10 elastic constants in VASP, 6 runs (96 to 104 atoms): 778 to 2,311 s each on 16 vCPUs (AMD EPYC, Intel Xeon).", "HSE06 levels in VASP, 4 runs (96 to 104 atoms): 225 to 316 s each on 16 vCPUs (AMD EPYC, Intel Xeon).", "r²SCAN optical spectrum in VASP, 4 runs (96 to 104 atoms): 353 to 830 s each on 16 vCPUs (AMD EPYC)."]}